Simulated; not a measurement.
{"formula": "Cu2ZnSnS4", "space_group": "I-4", "property": "the gap in a hybrid that is tuned to an exact condition in this crystal", "method": {"name": "an optimally tuned hybrid, starting from the crystal as relaxed in r²SCAN", "program": "Our DFT code; Quantum ESPRESSO 7.5 and the patched development version 8.0dev_s227 for the tuning; Wannier90 4.0.3", "run_in": "an optimally tuned hybrid with spin–orbit coupling", "in_general": "It is a PBE-based variant of Wing et al.'s hybrid (arXiv:2012.03278). Exact exchange has a share 1/ε∞ at long range. At short range it is tuned until removing an electron from a valence Wannier function costs its level's depth. Elements beyond Ni bring spin–orbit coupling. On 16 simple solids' measured cells, ours missed measured gaps by 0.13 eV on average, 0.4 at worst, allowing for omitted zero-point motion. Quantum ESPRESSO gives the energies, Wannier90 the function, pydefect the images' term and our DFT code the bands. Our own scripts find the share and the function's level and spread, and take spin–orbit coupling and off-mesh edges from a simpler hybrid.", "caveats": ["With r²SCAN's permittivity in place of a hybrid's, this version's gaps lay 0.1 eV under the published method's on average in 16 solids, and 0.3 eV under at most."]}, "notes": ["The crystal as relaxed in r²SCAN was calculated, with no atom moved, in a hybrid based on PBE whose share of exact exchange changes smoothly with the distance between electrons, from one value to another, and is half-way at 1.3 Å. That distance, set by a range parameter of 0.2 per bohr, is held fixed. Quantum ESPRESSO and Wannier90 tuned the share, and our DFT code gave the bands.", "The share at short range was tuned on a Wannier function of the topmost isolated valence bands (10 per formula unit), the one whose mean level was highest in a first trial. Its centre is at Cu, and its spread is 3.98 Å²."], "structure": {"cell": {"a": 5.414, "c": 10.823}, "sites": [["Cu", "2a", 0, 0, 0], ["Cu", "2c", 0, 0.5, 0.25], ["Zn", "2b", 0, 0, 0.5], ["Sn", "2d", 0, 0.5, 0.75], ["S", "8g", 0.2422, 0.2642, 0.3791]], "relaxed_in": "r²SCAN", "starting_structure": "a measured one from the Crystallography Open Database"}, "values": {"band_gap_by_the_optimally_tuned_hybrid_in_eV": 1.37, "excess_of_the_least_direct_gap_over_the_band_gap_by_the_optimally_tuned_hybrid_in_eV": 0, "tuned_share_of_exact_exchange_at_short_range_in_%": 24.2, "spread_of_the_Wannier_function_that_it's_tuned_on_in_Å²": 3.98}, "notes_on_the_results": {"notes": ["At long range the share is 10.8%, the inverse of the electronic permittivity, which by perturbation theory in r²SCAN is 9.28, the mean of the principal values 9.24, 9.31 and 9.31.", "In exact theory, taking an electron out of the highest filled level costs just that level's depth. A solid's bands are too spread out to show whether a hybrid obeys this, so it is asked of the function. In a cell of 40 atoms, with 0.24 eV added for the hole's periodic images, taking the electron out cost 0.01 eV more than the depth at a share of 24%, and 0.14 eV less than the depth at a share of 28%. A straight line through those gives the tuned share, 24.2%. An error of a tenth in the images' term would move that by 0.6 points.", "Band gap in the tuned hybrid, with spin–orbit coupling: 1.37 eV, direct, at Γ. Without the coupling the band gap is the same."]}, "run_times": {"this_calculation": ["Our DFT code, r²SCAN DFPT permittivity and Born charges with their ground state (8 atoms, 245 k-points, 245-point k-mesh for the density and further k-points of its own for the field's response): 53 s on 16 vCPUs (AMD EPYC).", "pydefect, image-charge correction: 2 s on 4 vCPUs (Intel Xeon).", "Our DFT code, PBE-based global hybrid single point (8 atoms, 5×5×5 k-mesh): 35 s on 16 vCPUs (Intel Xeon).", "Our DFT code, PBE-based global hybrid single point with band energies (8 atoms, 5×5×5 k-mesh, bands at 1 k-point): 34 s on 16 vCPUs (AMD EPYC).", "Our DFT code, range-separated hybrid single point (8 atoms, 5×5×5 k-mesh): 83 s on 16 vCPUs (Intel Xeon).", "Our DFT code, r²SCAN+SOC single point with band energies (8 atoms, 75 k-points, with a search for the band edges over many further k-points): 14 s on 16 vCPUs (AMD EPYC).", "Our DFT code, PBE-based global hybrid+SOC single point (8 atoms, 5×5×5 k-mesh): 4.3 min on 16 vCPUs (AMD EPYC)."]}}